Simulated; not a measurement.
{"property": "adsorption energy", "adsorbate": "HF", "adsorbate_name": "hydrogen fluoride", "adsorbate_formula": "HF", "surface": "a free monolayer of WS₂", "series": ["Adsorption of the hydrides of C, N, O and F on a free monolayer of WS₂, changing the element", "Adsorption of the hydrogen halides on a free monolayer of WS₂, changing the halogen", "Adsorption of fluorinating gases on a free monolayer of WS₂, changing the gas", "Adsorption of HF on layered materials, changing the material"], "definition": "The energy of the slab with one adsorbate, less those of the relaxed clean slab and the free adsorbate, so that a negative one means binding. It has no zero-point, thermal or spin–orbit term.", "method": "Plane-wave PAW DFT, with a dipole correction and Gaussian smearing of 0.01 eV, extrapolated to none. r²SCAN+rVV10 relaxed the slabs at a cutoff of 570 eV with a shifted 2×2 mesh. rev-vdW-DF2, RPBE-D3, HSE06-D3 and ωB97M-V are self-consistent single points on those structures, at 510 eV (570 for ωB97M-V). D3 is the dftd3 library's, with zero damping for RPBE and Becke–Johnson damping for HSE06. The free adsorbate is in a box, at Γ. The DFT code's cutoffs are the middle of a smooth edge, and its single points have its search for lower electronic states. The slab's runs have no spin, and that with the adsorbate was tested for a magnetic state.", "slab": "The sheet has the bulk crystal's lattice, and one atom is held so that it can't drift. Its cell has 32 S and 16 W, and one adsorbate on one side, which is 0.72 per nm².", "search": "The learned potential PET-MAD with D3 proposed poses from 80 starts and 24 further moves. DFT took a few steps in 10 trials, and went on to relax 4. The search was for the whole molecule, and didn't look for its reactions, whose products may lie much lower. Starts were put in contact, so a barrier may lie between the gas and a structure here.", "known_errors": "Against 9 measured energies of hydrocarbons, N₂ and CO on graphite or graphene, r²SCAN+rVV10 passed our check. It missed them by 0.01 eV on average (3% of their mean), and changes between like cases by 0.02 eV (7%). The other methods' errors in the energies were 6% in rev-vdW-DF2 and 6% in RPBE-D3. None of those adsorbates had F, so this case counts as unchecked. In 76 adsorptions of molecules on silicon and, less often, its oxide and nitride, mostly weak ones, the mean differences from our values corrected to CCSD(T) were 8% (0.05 eV) for r²SCAN+rVV10, 10% for rev-vdW-DF2, 12% for ωB97M-V, 15% for RPBE-D3 and 17% for HSE06-D3. In 70 random cases, two searches that were at least as thorough as this one differed by over 0.05 eV in five (by up to 1.2 eV, or about 50%), and in a sixth only one of them found a minimum with the molecule whole. So a lower structure is missed in a few per cent or more. In 25 cases, 1.3 to 2 times the area moved the energy by 0.02 eV on average (1%), and 0.19 at most. In 27 cases on nine crystalline faces, a slab half as thick again moved it by 0.01 eV on average (1%) and 0.08 at most, but on rutile TiO₂(110) the thickness moved it by up to 0.3 eV (12%).", "adsorption_energy_eV": {"r²SCAN+rVV10": -0.15, "rev-vdW-DF2": -0.14, "RPBE-D3": -0.15, "HSE06-D3": -0.16, "ωB97M-V": -0.13}, "agreement": "The 5 functionals agree on the sign. They span 0.03 eV, or 20% of r²SCAN+rVV10's value.", "in_r²SCAN+rVV10": {"geometry": {"about": "A bond here is a distance within 0.4 Å of the sum of two covalent radii, or 0.3 Å with H.", "binding": "No atom of it is within bonding distance of the surface. It donates 1 hydrogen bond.", "hydrogen_bonds_ang": [{"adsorbate F–H···S": 2.33}], "height_of_its_lowest_F_over_the_outermost_S_ang": 2.87, "its_most_changed_bonds_free_and_adsorbed_ang": {"F–H": [[0.921, 0.929]]}, "largest_move_in_the_slab_but_for_H_ang": {"S": 0.01}, "shortest_distance_to_its_periodic_images_ang": 12.18}, "parts_of_the_energy_eV": {"straining_the_slab": 0.0, "straining_the_adsorbate": 0.01, "joining_the_two_in_those_shapes": -0.16}, "rVV10's_term_within_the_whole_eV": -0.06, "bader_charges_e": {"net_on_the_adsorbate's_atoms": -0.03, "at_its_closest_bonds_before_and_after": {"adsorbate H": [0.72, 0.7], "surface S (which had bonds to 3 W)": [-0.73, -0.78]}}, "dipole_of_the_free_adsorbate_debye": 1.79, "shift_of_the_vacuum_level_on_adsorption_eV": 0.39, "vibrations": {"about": "Harmonic and unscaled. The slab is fixed. Modes against the surface are rough, and those under 100 cm⁻¹ aren't listed.", "free_per_cm": [4092], "adsorbed_per_cm": [3881, 315, 314], "change_of_zero_point_energy_on_adsorption_eV": 0.04}, "structure": {"about": "In Å, from the slab's nearest atom, with z along the outward normal.", "cell_ang": [[12.682, 0.0, 0.0], [-6.341, 10.983, 0.0], [0.0, 0.0, 20.0]], "adsorbate": ["F -0.01 -1.43 2.88", "H -0.01 -0.83 2.17"], "nearest_atoms_of_the_slab": ["S 0.00 0.00 0.00", "S -1.59 -2.75 0.01", "S 1.59 -2.75 0.01", "W 0.00 -1.84 -1.55", "S -3.17 0.00 0.01", "S 3.17 0.00 0.01", "W -1.59 0.92 -1.55", "W 1.59 0.92 -1.55", "S -1.59 2.75 0.01", "S 1.59 2.75 0.01"]}}, "orbital_levels_from_the_vacuum_eV": {"about": "A thin slab's edges differ from a thick crystal's, and may be those of either face. An empty level within 1.2 eV of the vacuum is left out.", "r²SCAN+rVV10": {"clean_slab_over_the_whole_zone": {"highest_filled": -5.95, "lowest_empty": -3.98}, "free_adsorbate": {"highest_filled": -10.07}, "clean_slab_on_the_mesh": {"highest_filled": -6.01, "lowest_empty": -3.9}, "with_the_adsorbate_on_the_mesh": {"highest_filled": -6.4, "lowest_empty": -4.29, "shares_of_those_on_the_adsorbate": [0.0, 0.0]}}, "HSE06": {"clean_slab_over_the_whole_zone": {"highest_filled": -6.12, "lowest_empty": -3.79}, "free_adsorbate": {"highest_filled": -11.42}, "clean_slab_on_the_mesh": {"highest_filled": -6.19, "lowest_empty": -3.69}, "with_the_adsorbate_on_the_mesh": {"highest_filled": -6.59, "lowest_empty": -4.09, "shares_of_those_on_the_adsorbate": [0.0, 0.0]}}}, "runs_below": "They are those on the slab with its adsorbate, and any that ran out of memory. The references' had like inputs, and are left out with their warnings. The first steps were stopped after six on purpose, which the DFT code can call a failure.", "run_times": ["search for poses with the learned potential PET-MAD-S 1.6.0 and D3 (50 atoms): 287 s on 16 vCPUs (Intel Xeon).", "r²SCAN+rVV10 first steps from several poses in the DFT code, 3 runs (50 atoms): 202 to 508 s each on 8 vCPUs (AMD EPYC).", "r²SCAN+rVV10 relaxation, 4 runs (50 atoms): 78 to 215 s each on 8 vCPUs (AMD EPYC).", "r²SCAN+rVV10 forces at displaced structures, for vibrations, in the DFT code (50 atoms): 369 s on 8 vCPUs (AMD EPYC).", "r²SCAN+rVV10 single point, 2 runs (50 atoms): 210 to 237 s each on 8 vCPUs (AMD EPYC).", "rev-vdW-DF2 and RPBE single points (50 atoms): 43 s on 8 vCPUs (AMD EPYC).", "HSE06 single point (50 atoms): 16 s on one H200.", "ωB97M-V single point (50 atoms): 28 s on one H200."]}